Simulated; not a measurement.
{"formula": "LaNi5Cu7", "space_group": "Imm2", "property": "optical response and colour of a metal", "method": {"name": "r²SCAN", "program": "dft", "known_error": "In our tests on 21 metals, its reflectance near 633 nm missed the measured one by 4 percentage points in the median, but by 19 to 28 in copper, TiN and AuAl₂, and in an earlier test by 38 in VN."}, "notes": ["The spectrum is that of independent particles, without local fields or spin–orbit coupling. The free electrons' damping isn't calculated, but taken as 0.1 eV. The transitions between bands are smeared by 0.1 eV, and their lifetimes, which would smooth peaks and dips, are left out.", "A reflectance is a flat surface's at normal incidence, and the colour is that of its mirror reflection in daylight. They and ε are means over polarisations. The film is free-standing and has that mean ε, and the sunlight is AM1.5G. The sphere is far smaller than the wavelength, and a value for a range is a mean over photon energy.", "r²SCAN puts the filled d bands of Cu too high, so any transitions from them begin too low, in a true metal by some tenths of an eV. r²SCAN misplaces the f levels of La, so the transitions from or to them are unreliable.", "The lowest plasmon is taken as the first energy at which ε₁ rises through zero with an ε₂ under 2, or under 5 if that zero is sharp. The strongest peak of energy loss can lie far higher. Over 8 eV ε₁ often grazes zero, so the plasmon can be many eV wide, and another zero could have counted. Its energy hasn't been tested against measurement."], "structure": {"cell": {"a": 4.745, "b": 8.359, "c": 8.353}, "sites": [["La", "2a", 0, 0, 0], ["Ni", "2b", 0, 0.5, 0.2715], ["Ni", "8e", 0.2498, 0.2484, 0.7531], ["Cu", "2a", 0, 0, 0.3566], ["Cu", "2a", 0, 0, 0.6485], ["Cu", "2b", 0, 0.5, 0.7368], ["Cu", "4d", 0, 0.2684, 0.5029], ["Cu", "4d", 0, 0.3559, 0.0049]], "relaxed_in": "r²SCAN", "starting_structure": "a calculated one from the Alexandria database"}, "values": {"unscreened_plasma_energy_of_free_electrons_eV": 3.5, "least_unscreened_plasma_energy_over_polarisations_eV": 3.2, "polarisation_of_plasmon_and_onset": "along a", "lowest_plasmon_eV": 9.45, "interband_onset_eV": null, "reflectance_percent": {"450 nm": 55, "550 nm": 56, "633 nm": 58, "650 nm": 58}, "permittivity_at_633_nm": {"ε1": -4.1, "ε2": 20}, "interband_ε2": {"0.5 eV": 97, "0.75 eV": 60, "1 eV": 40, "1.25 eV": 29, "1.5 eV": 24, "2 eV": 19, "3 eV": 14, "5 eV": 6.6}, "plasmonic_quality_−ε1/ε2_at_633_nm": 0.21, "colour_CIELAB": {"L*": 80, "a*": 1, "b*": 1, "C*": 2}, "sunlight_absorbed_by_an_opaque_piece_percent": 38, "daylight_through_a_10_nm_film_percent": 24, "width_of_hyperbolic_range_eV": 0.0, "absorption_of_a_small_sphere_in_water_um2_per_um3": {"400 to 700 nm": 16, "700 to 1350 nm": 5.1}, "mean_interband_ε2_from_800_to_2500_nm": 46}, "ground_state": {"method": "r²SCAN", "program": "dft", "energy_above_hull_meV_per_atom": 43, "magnetic_order": "none"}, "notes_on_the_results": {"notes": ["The free electrons' plasma energy is 3.50 eV (3.8 along a, 3.5 along b and 3.2 along c). The plasmon is given for light polarised along a, where the crystal conducts best. With the transitions between bands, the lowest plasmon lies at 9.45 eV, where that polarisation's ε₁ rises through zero and ε₂, with the free electrons' part, is 1.8.", "For light polarised along a, the ε₂ of the transitions between bands is already over 1 at 0.3 eV, the lowest energy that is looked at, so no onset is given. A clear window, in which it stays under 1 just above the plasmon, is looked for only where the plasmon lies under 5 eV.", "At 633 nm, depending on the polarisation, it reflects 56% along a, 58% along b and 59% along c, a contrast of 3 points.", "The absorption of a small sphere of it in water has no strong, clear peak between 0.5 and 5 eV, but rises to 80 μm² per μm³ by 5 eV. The sphere's plasmon needs ε₁ near −3.5 and a small ε₂."]}, "run_times": {"this_property": ["r²SCAN single point with independent-particle optics (13 atoms, 360 k-points, 208 bands, k·p interpolation between the k-points): 3.9 min on 4 vCPUs (AMD EPYC)."]}}